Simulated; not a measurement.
{"formula": "ZrMoO4", "space_group": "C2/m", "property": "altermagnetism and spin splitting", "method": {"name": "r²SCAN+U (U = 2.7 eV on Mo)", "program": "dft", "known_error": "Its classing of a given order agreed with a second analysis for all 137 antiferromagnets in our tests, so it is as sure as the calculated order and structure."}, "notes": ["The remaining notes are on the crystal's structure and ground state.", "The gap in r²SCAN+U may be too narrow, but a U on Mo or W can also open a gap in a crystal that is really a metal.", "r²SCAN+U can choose the wrong magnetic order, or give one to a crystal that really has none.", "With a U, an order of the d orbitals can distort a crystal far more than it really does."], "caution": "The crystal's structure or ground state is in some doubt; see the notes after the results.", "values": {"is_altermagnet": false, "largest_spin_moment_within_a_sphere_μB": 1.15}, "structure": {"cell": {"a": 6.772, "b": 6.723, "c": 3.236, "beta": 91.34}, "sites": [["Zr", "2a", 0, 0, 0], ["Mo", "2d", 0, 0.5, 0.5], ["O", "4h", 0, 0.1984, 0.5], ["O", "4i", 0.3116, 0, 0.0122]], "relaxed_in": "r²SCAN+U (U = 2.7 eV on Mo)", "starting_structure": "a calculated one from the Alexandria database"}, "ground_state": {"method": "r²SCAN+U", "program": "dft", "energy_above_hull_meV_per_atom": 67, "magnetic_order": "antiferromagnetic"}, "notes_on_the_results": {"notes": ["In the calculated order, spins are parallel out to 3.24 Å, and opposed in half of the Mo–Mo pairs at 4.77 Å and in half at 5.72 Å. The real crystal's pattern can be another.", "It isn't an altermagnet, since a translation takes one spin's atoms to the other's, which makes the two spins' bands the same at every k-point. None of the orders that were searched is one.", "The remaining notes are on the crystal's structure and ground state.", "The crystal's relaxation began in space group Cmmm with 6 atoms in the primitive cell, and didn't keep that symmetry.", "A U works against bonds between atoms of Mo or W, and favours moments in their place: in our tests with r²SCAN, it removed the pairs of MoO₂'s measured structure, and took the real La₂Mo₂O₇ from 9 to 67 meV per atom above the hull. Here such atoms have moments and lie near enough to bond, so those moments, the structure and any gap may be false, and the crystal may seem more stable than it is."]}}